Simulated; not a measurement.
{"formula": "Sr5Nb4O15", "space_group": "P-3c1", "property": "lattice thermal conductivity", "of": {"temperature_K": 600}, "method": {"name": "the phonons' Boltzmann equation with three-phonon, four-phonon and isotope scattering, and wave-like tunnelling between branches, on forces from r²SCAN", "program": "The DFT code, phono3py 4.13 and FourPhonon 1.3, with our own scripts for the force constants", "known_error": "In our tests near 300 K, some in PBEsol, crystals that were too anharmonic for this method or had imaginary modes came out at 0.3 to 4 times the measured value."}, "notes": ["An element's sites are numbered in the order in which the structure lists them.", "Wavevectors q are in the reciprocal axes of the conventional cell.", "The remaining notes are on the crystal's structure and ground state.", "In a wide-gap oxide of Ti, V, Nb, Ta, Mo or W, the gap in r²SCAN is typically 0 to 15% below the measured edge of absorption, by our tests."], "caution": "Some of these results are doubtful; see the notes after them.", "values": {"conductivity_W_per_m_K": null}, "structure": {"cell": {"a": 5.671, "c": 22.955}, "sites": [["Sr", "2a", 0, 0, 0.25], ["Sr", "4d", "1/3", "2/3", 0.0297], ["Sr", "4d", "1/3", "2/3", 0.3584], ["Nb", "4c", 0, 0, 0.0906], ["Nb", "4d", "1/3", "2/3", 0.1972], ["O", "6f", 0.4571, 0, 0.25], ["O", "12g", 0.1025, 0.3322, 0.4444], ["O", "12g", 0.12, 0.3321, 0.6539]], "relaxed_in": "r²SCAN", "starting_structure": "a measured one from the Crystallography Open Database"}, "ground_state": {"method": "r²SCAN", "program": "dft", "energy_above_hull_meV_per_atom": 0, "magnetic_order": "none"}, "notes_on_the_results": {"notes": ["The conductivity isn't settled, since at 600 K the calculated widths of its phonons are on average 8.1% of their frequencies, and we trust this perturbation theory only up to 8%. The fitted force constants give no imaginary phonon.", "The solution itself came to 1.55 W/(m K), as a mean over directions. That and the figures below may be far off, and count as no values. In our tests, crystals that were too anharmonic mostly came out at 0.4 to 0.9 times their measured conductivities, but CuI at 4 times. The force constants were fitted to the forces in 30 randomly displaced supercells, with Born charges found by perturbation theory with r²SCAN.", "By direction, the solution came to 1.60 W/(m K) in the plane of a and b, and 1.44 along c.", "The heat capacity is 2.91 MJ/(m³ K). In displacements as large as classical thermal motion's, the cubic forces are 21% of the harmonic ones. The strongest bonds set that figure, which says little of a loosely held atom. Over all the modes, most of which carry little heat, the phonons' widths are on average 8.1% of their frequencies. Four-phonon collisions make 21% of the scattering of those that carry the heat.", "Half of the heat is carried by phonons below 54 cm⁻¹, and nine tenths below 320, in a spectrum that reaches 849. Half is carried by free paths of over 3.1 nm, in modes that hold 0.71% of the heat capacity. Half is carried by phonons that are faster than 2.5 km/s, and half by those that live longer than 1.4 ps. These medians follow whichever modes still carry the heat, so more scattering can raise them.", "By frequency, in steps of 50 cm⁻¹ from zero, the shares of the heat are 34, 35, 9, 7, 1, 3, 2, 2, 1 and 1%, with 5% above 500. By branch, counted from the lowest at each wavevector, the first 6 carry 9, 15, 18, 7, 4 and 8%, and the other 138 together 40%.", "These are the 8 modes with the largest shares of the heat on this mesh of 75 wavevectors, each with its number of equivalent wavevectors, its frequency, speed and lifetime, and their joint share: branch 3 at q = (0, 0, 1/3), ×2, 28 cm⁻¹, 5.7 km/s, 19 ps, 10.9%; branch 2 at q = (1/5, 0, 0), ×6, 45 cm⁻¹, 2.9 km/s, 3.1 ps, 5.9%; branch 6 at q = (0, 0, 1/3), ×2, 54 cm⁻¹, 4.8 km/s, 6.8 ps, 5.3%; branch 4 at q = (0, 1/5, 1/3), ×6, 52 cm⁻¹, 3.1 km/s, 2.5 ps, 4.7%; branch 3 at q = (0, 1/5, 1/3), ×6, 51 cm⁻¹, 3.0 km/s, 2.1 ps, 3.5%; branch 2 at q = (1/5, 0, 1/3), ×6, 43 cm⁻¹, 2.5 km/s, 2.8 ps, 3.4%; branch 1 at q = (0, 0, 1/3), ×2, 17 cm⁻¹, 3.3 km/s, 15 ps, 2.9%; branch 2 at q = (0, 0, 1/3), ×2, 17 cm⁻¹, 3.3 km/s, 15 ps, 2.9%. The modes nearest Γ also stand for the longer waves that the mesh misses, so their shares, and those of the lowest frequencies, depend on the mesh. The four-phonon rates are sampled at random, so the lifetime and share of a mode that is scattered mostly that way can be far off.", "It would be 11% higher without four-phonon scattering, 1% higher with one isotope of each element, and the same by relaxation times, which treat every collision as resisting the flow. Tunnelling between modes gives 63% of it, or 0.98 W/(m K), which is left out of the shares of the heat above. In grains of 100 nm, whose walls scatter every phonon, it is 1.50 W/(m K), or 97% as much. Of the heat in those grains, tunnelling aside, half is carried below 59 cm⁻¹ and nine tenths below 335, and the lowest three branches carry 39%. With the bulk crystal's tunnelling, the conductivity within such a grain is 1.58 W/(m K) along a, 1.58 along b and 1.34 along c. Tunnelling isn't calculated again for the mean values without four-phonon scattering, with one isotope of each element and in grains, but is held at 0.98 W/(m K).", "By the fitted force constants, the lowest optical mode at Γ is 42 cm⁻¹, moving the atoms mostly perpendicular to c, with 35% of its kinetic energy on Nb (26% on Nb2), 34% on Sr (18% on Sr3 and 15% on Sr1) and 31% on O (21% on O3); and the lowest mode of the waves that double the cell, at A, is 25 cm⁻¹, moving the atoms mostly perpendicular to c, with 41% of its kinetic energy on Sr (17% on Sr3 and 15% on Sr2), 35% on Nb (18% on Nb2 and 17% on Nb1) and 24% on O (11% on O3). Under 40 cm⁻¹ the fit can be off by tens of cm⁻¹, and can hide a weak instability.", "At 600 K its phonons are strongly damped. Heat then also shifts their frequencies, which is left out, and can change the value by a third or more.", "A separate calculation of its harmonic spectrum, by frozen waves, found no imaginary mode at its own wavevectors."]}, "run_times": {"this_property": ["Drawing of randomly displaced supercells: 3 s on 4 vCPUs (Intel Xeon).", "r²SCAN single point, 34 runs: from 26 s (144 atoms, 4 k-points) to 87 s (240 atoms, 4 k-points) on 16 vCPUs (AMD EPYC), summing to 29 min.", "r²SCAN DFPT permittivity and Born charges with their ground state (48 atoms, 16 k-points, further k-points of its own for the field's response): 76 s on 16 vCPUs (AMD EPYC).", "phono3py and FourPhonon, phonon Boltzmann transport with three-phonon scattering and randomly sampled four-phonon processes, after a fit of force constants to given forces (48 atoms, 75 three-phonon q-points): 11 min on 16 vCPUs (AMD EPYC).", "Together these used 11 vCPU-hours."]}}